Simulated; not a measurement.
{"subject": "A step of wet etching: the Ti–O bond of Ti(OH)₃–OTi(OH)₃, attacked in water by H₃PO₄, with no further water molecules", "context": "The cluster is a free molecule that stands for one site of TiO₂, with no lattice to hold it. A metal starts with at most four neighbours here, fewer than it has in many solids, and so may react far more easily than its film. Its levels include its uptake of water, which is taken to be fast, so they aren't like for like with a nonmetal's. It can take up only the case's own few waters, which it shares with any second metal, so it may still have too few. The etchant is met in hot phosphoric acid. Clusters and etchants are crossed systematically, so this needn't be a workable etch, and one step's rate isn't a film's etch rate.", "cluster_smiles": "[OH][Ti]([OH])([OH])[O:2][Ti:1]([OH])([OH])[OH]", "etchant_smiles": "[OH:3]P(O)(O)=O", "numbered_atoms": "1 is the centre, 2 leaves it, and 3 or an atom like it attacks. Protons on N, O, S and halogens are free to move, so the names are of the starting forms.", "total_charge": 0, "method": {"search": "A learned potential (OrbMol-v2), with a correction for the solvent that we fitted to DFT, searched at random for the complexes, intermediates and saddles, with protons passing directly or by way of the other molecules. It kept only paths on which the named etchant breaks the named bond, though a water may bind the centre too, and which leave the cluster's other bonds whole. So an attack by another of the molecules, on another bond or on a capping group may be faster. It also left out structures with a further bridge to a metal, which can be much lower. Most of that search ran on a quicker network that we taught to copy the potential, which then refined the lowest. A second search tried more of the waters on each metal, and other ways of sharing them and their protons, at the minima and saddles of the likelier paths, and a third did so again at those that then seemed to decide the barrier. DFT converged those that seemed clearly lower, and ωB97M-V chose among them. B3LYP-D4 binds each of a metal's ligands about 10 kJ/mol more weakly than ωB97M-V. That, and its liking for H₃O⁺, were then allowed for in choosing those forms, the paths and the side wells. All structures are closed shells, so no path by way of radicals, or of the solid's own electrons and holes, was searched.", "structures_and_vibrations": "B3LYP-D4 in PySCF, in a C-PCM continuum of water with SMD's radii (but at least 2 Å for metals), then converged the lowest candidates, followed each saddle downhill to both its ends by relaxations in short steps, and gave the vibrations, by differences of its forces. Its basis is def2-SVP on H to F, and def2-TZVP on heavier atoms without the main groups' f functions, with diffuse functions on N, chalcogens and halogens. Every structure, vibration and energy here is from DFT or beyond. ", "energies": "Final energies are single points by PySCF, in the def2-TZVPD basis with density fitting, in SMD's continuum of water at 25 °C, with SMD18's radii for Br and I and at least 2 Å for each metal. Elements past Kr have def2's scalar-relativistic core potentials, and there is no other relativity, no spin–orbit coupling and no counterpoise correction. The second continuum is C-PCM, with 1.2 times the van der Waals radii (1.32 Å for H, and at least 2.4 Å for metals) and no surface tensions. The values in a vacuum are on the same structures. There most ions with two or more negative charges don't bind their last electrons, which only the basis holds in. CCSD(T) is a composite estimate of its basis limit in a vacuum, with ωB97M-V's solvation energy added: Hartree–Fock in quadruple zeta, MP2's correlation extrapolated from triple and quadruple zeta (both by PySCF), and Psi4's DLPNO-CCSD(T) less its local MP2 in triple zeta, with its normal cut-offs, but for a tight one on pairs and looser ones on triples. The bases are jun-cc-pV(n+d)Z for H, B to F and Al to Cl, cc-pwCVnZ for the d block, and aug-cc-pwCVnZ less its highest diffuse shell for the heavier p block, with core potentials from Cu on. The d block's outer cores and the heavier p block's d shells are correlated, and other cores are frozen. On 14 small reactions of ours, the local approximation was 0.014 eV (0.6% of their mean size) from canonical CCSD(T) on average, and at most 0.04 eV (3%), and bound every complex a little too weakly.", "charges_and_bond_orders": "Charges, Wiberg's bond orders (both in intrinsic atomic orbitals) and frontier levels are ωB97M-V's in SMD. Atoms are numbered by their lines in that point's own structure, and angles are in degrees.", "free_energies": "A free energy adds to each method's energy the zero-point and thermal terms of a rigid rotor and harmonic oscillator, with Grimme's free-rotor entropy for soft modes, at 1 mol/L. Each state is the lowest arrangement that was found for it, with no symmetry number or entropy of conformers, so values are for one bond. Changes of conformer and of hydrogen bonds, the moves of protons away from an intermediate's centre or within the reactants' and products' complexes, and a metal's uptake of water are all taken to be fast.", "barriers_and_rates": "The barrier is the largest rise in free energy along the path, from the separate reactants, their complex, or any intermediate that is reached before that rise's top. B3LYP-D4, with estimated thermal terms, judges which minima off the path are so reached. But where such a minimum seemed deep enough to raise the barrier, and its way in lay within about 30 kJ/mol of that top, ωB97M-V at 25 °C settles it for all methods. Every method's barrier is along the path that is lowest by ωB97M-V, which needn't be its own lowest. Rates are Eyring's, with no tunnelling or recrossing. The continuum is that of pure water at 25 °C at every temperature, which is a rough stand-in for a hot or concentrated bath, and its own entropy is counted in the energy. Bringing molecules together costs a gas's entropy here, so a barrier from the separate reactants probably grows too fast with temperature, by roughly 15 kJ/mol in 100 K, and these rates give no reliable activation energy."}, "known_errors": "These calculations missed their check against measurements, in every method. On 31 measured rates of molecules in water, ωB97M-V's barriers are 13 kJ/mol (17%) off on average, which is over a hundredfold in rate. It orders 49 of 53 clearly different pairs of molecules' rates rightly, but its differences are about as far off as the measured ones are large. Against 19 etch rates of Si, Ge and their compounds, each taken as one site's barrier, it's 27 kJ/mol (30%) off, and orders only 16 of 21 clear pairs rightly, so it doesn't predict selectivities. Its 22 activation energies are 30 kJ/mol (51%) too low on average. No molecule tested an oxidation, fluoride's attack on Si, or any bond of Si or Ge but Si–O, and nothing tested HfO₂, ZrO₂, a low-k film or any III–V compound but AlN. For metals, ωB97M-V's barriers are 15 kJ/mol (29%) too low on average for eight exchanges on dissolved Al and Ga. Against nine etch rates of metals' oxides they are 44 (54%) too low, and order only 8 of 14 clear pairs rightly. In our own tests, three new searches in place of the one, with an earlier and less thorough way of following them up, moved 102 barriers by 4 kJ/mol (6%) on average, 13 of them by over 10, and by at most 26. Converging and vibrating the structures again in a triple-zeta basis on every atom moved 21 smaller cases' barriers by 1.2 kJ/mol (1.4%) on average, and by at most 4. The forces leave out the grid's response. Adding it, on a finer grid, moved 34 structures' free energies by 0.3 kJ/mol on average (0.4% of a typical barrier), and by at most 3.", "separate_reactants": {"about": "The zero of every level is the cluster alone at 1 mol/L, and the etchant together with its waters at 1 mol/L, each in the continuum. Its metal has taken up no more water there, so the other levels include any that it then binds.", "cluster": {"centre": "Ti6", "centre's_charge": 1.53, "centre's_neighbours": [{"atoms": "Ti6–O5", "group": "O(Ti), which leaves", "length_ang": 1.803, "bond_order": 0.99, "charge": -0.75, "hydrogen_bonds_accepted": 0}, {"atoms": "Ti6–O7", "group": "OH", "length_ang": 1.813, "bond_order": 0.99, "charge": -0.79, "hydrogen_bonds_accepted": 0, "angle_from_the_leaving_atom": 113}, {"atoms": "Ti6–O8", "group": "OH", "length_ang": 1.843, "bond_order": 0.87, "charge": -0.8, "hydrogen_bonds_accepted": 1, "angle_from_the_leaving_atom": 102}, {"atoms": "Ti6–O9", "group": "OH", "length_ang": 1.822, "bond_order": 0.96, "charge": -0.8, "hydrogen_bonds_accepted": 0, "angle_from_the_leaving_atom": 112}], "highest_filled_eV": -11.124, "lowest_empty_eV": 0.459}, "etchant_with_its_waters": {"molecules": "H₃PO₄", "highest_filled_eV": -11.412}}, "mechanism": "binding first: the metal takes a new group, beside its waters or in place of one, and the bond breaks afterwards", "lowest_path_found": [{"point": "the reactants' complex", "molecules": "Ti₂H₆O₇ + H₃PO₄", "free_energy_at_25_C_kJ_per_mol": {"ωB97M-V": -10.6, "PBE0-D3(BJ)": -23.2, "r²SCAN-D4": -22.0, "LC-ωPBE-D3(BJ)": -16.3, "ωB97M-V in C-PCM": -6.4}, "energy_without_thermal_terms_by_ωB97M-V_kJ_per_mol": -73.5, "centre": "Ti6", "centre's_charge": 1.54, "centre's_neighbours": [{"atoms": "Ti6–O5", "group": "O(Ti), which leaves", "length_ang": 1.818, "bond_order": 0.92, "charge": -0.76, "hydrogen_bonds_accepted": 0}, {"atoms": "Ti6–O7", "group": "OH", "length_ang": 1.791, "bond_order": 1.07, "charge": -0.77, "hydrogen_bonds_accepted": 0, "angle_from_the_leaving_atom": 110}, {"atoms": "Ti6–O8", "group": "OH", "length_ang": 1.817, "bond_order": 0.99, "charge": -0.78, "hydrogen_bonds_accepted": 0, "angle_from_the_leaving_atom": 109}, {"atoms": "Ti6–O9", "group": "OH", "length_ang": 1.862, "bond_order": 0.8, "charge": -0.79, "hydrogen_bonds_accepted": 1, "angle_from_the_leaving_atom": 107}]}, {"point": "saddle 1", "what": "Between the two ends of its descents, Ti6–O13 forms.", "unstable_mode_per_cm": "75i", "that_mode_mostly_changes": ["Ti6–O13"], "free_energy_at_25_C_kJ_per_mol": {"ωB97M-V": -5.0, "PBE0-D3(BJ)": -12.2, "r²SCAN-D4": -14.9, "LC-ωPBE-D3(BJ)": -8.2, "ωB97M-V in C-PCM": -12.9}, "energy_without_thermal_terms_by_ωB97M-V_kJ_per_mol": -68.5, "centre": "Ti6", "centre's_charge": 1.52, "centre's_neighbours": [{"atoms": "Ti6–O5", "group": "O(Ti), which leaves", "length_ang": 1.818, "bond_order": 0.92, "charge": -0.75, "hydrogen_bonds_accepted": 0}, {"atoms": "Ti6–O7", "group": "OH", "length_ang": 1.824, "bond_order": 0.96, "charge": -0.8, "hydrogen_bonds_accepted": 0, "angle_from_the_leaving_atom": 115}, {"atoms": "Ti6–O8", "group": "OH", "length_ang": 1.801, "bond_order": 1.07, "charge": -0.74, "hydrogen_bonds_accepted": 0, "angle_from_the_leaving_atom": 106}, {"atoms": "Ti6–O9", "group": "OH", "length_ang": 1.871, "bond_order": 0.78, "charge": -0.79, "hydrogen_bonds_accepted": 1, "angle_from_the_leaving_atom": 112}, {"atoms": "Ti6–O13", "group": "O(P)", "length_ang": 2.794, "bond_order": 0.08, "charge": -1.02, "hydrogen_bonds_accepted": 1, "angle_from_the_leaving_atom": 79}]}, {"point": "intermediate 1", "what": "an intermediate with the bond whole, and a new group other than water on the metal", "molecules": "Ti₂H₇PO₁₀ + H₂O", "free_energy_at_25_C_kJ_per_mol": {"ωB97M-V": -31.5, "PBE0-D3(BJ)": -44.7, "r²SCAN-D4": -40.1, "LC-ωPBE-D3(BJ)": -38.0, "ωB97M-V in C-PCM": -19.6}, "energy_without_thermal_terms_by_ωB97M-V_kJ_per_mol": -95.6, "centre": "Ti6", "centre's_charge": 1.54, "centre's_neighbours": [{"atoms": "Ti6–O5", "group": "O(Ti), which leaves", "length_ang": 1.778, "bond_order": 1.07, "charge": -0.72, "hydrogen_bonds_accepted": 0}, {"atoms": "Ti6–O7", "group": "OH", "length_ang": 1.831, "bond_order": 0.92, "charge": -0.77, "hydrogen_bonds_accepted": 1, "angle_from_the_leaving_atom": 108}, {"atoms": "Ti6–O8", "group": "OH", "length_ang": 1.8, "bond_order": 1.05, "charge": -0.75, "hydrogen_bonds_accepted": 0, "angle_from_the_leaving_atom": 113}, {"atoms": "Ti6–O13", "group": "O(P)", "length_ang": 1.863, "bond_order": 0.74, "charge": -0.9, "hydrogen_bonds_accepted": 0, "angle_from_the_leaving_atom": 108}]}, {"point": "saddle 2", "what": "Between the two ends of its descents, Ti6–O14 forms.", "unstable_mode_per_cm": "69i", "that_mode_mostly_changes": ["Ti6–O14"], "free_energy_at_25_C_kJ_per_mol": {"ωB97M-V": -23.8, "PBE0-D3(BJ)": -23.8, "r²SCAN-D4": -28.8, "LC-ωPBE-D3(BJ)": -25.5, "ωB97M-V in C-PCM": -25.8}, "energy_without_thermal_terms_by_ωB97M-V_kJ_per_mol": -80.9, "centre": "Ti6", "centre's_charge": 1.49, "centre's_neighbours": [{"atoms": "Ti6–O5", "group": "O(Ti), which leaves", "length_ang": 1.845, "bond_order": 0.87, "charge": -0.71, "hydrogen_bonds_accepted": 0}, {"atoms": "Ti6–O7", "group": "OH", "length_ang": 1.808, "bond_order": 1.04, "charge": -0.74, "hydrogen_bonds_accepted": 0, "angle_from_the_leaving_atom": 99}, {"atoms": "Ti6–O8", "group": "OH", "length_ang": 1.825, "bond_order": 0.98, "charge": -0.77, "hydrogen_bonds_accepted": 0, "angle_from_the_leaving_atom": 99}, {"atoms": "Ti6–O9", "group": "OH₂", "length_ang": 2.202, "bond_order": 0.27, "charge": -0.71, "hydrogen_bonds_accepted": 0, "angle_from_the_leaving_atom": 168}, {"atoms": "Ti6–O13", "group": "O(P)", "length_ang": 1.963, "bond_order": 0.57, "charge": -0.95, "hydrogen_bonds_accepted": 0, "angle_from_the_leaving_atom": 92}, {"atoms": "Ti6–O14", "group": "O(P)", "length_ang": 2.859, "bond_order": 0.07, "charge": -1.08, "hydrogen_bonds_accepted": 0, "angle_from_the_leaving_atom": 85}]}, {"point": "intermediate 2", "what": "an intermediate with the bond whole, and a new group other than water on the metal", "molecules": "Ti₂H₉PO₁₁", "free_energy_at_25_C_kJ_per_mol": {"ωB97M-V": -39.7, "PBE0-D3(BJ)": -37.6, "r²SCAN-D4": -46.1, "LC-ωPBE-D3(BJ)": -39.5, "ωB97M-V in C-PCM": -33.1}, "energy_without_thermal_terms_by_ωB97M-V_kJ_per_mol": -116.3, "centre": "Ti6", "centre's_charge": 1.47, "centre's_neighbours": [{"atoms": "Ti6–O5", "group": "O(Ti), which leaves", "length_ang": 1.827, "bond_order": 0.94, "charge": -0.69, "hydrogen_bonds_accepted": 0}, {"atoms": "Ti6–O7", "group": "OH₂", "length_ang": 2.115, "bond_order": 0.36, "charge": -0.69, "hydrogen_bonds_accepted": 0, "angle_from_the_leaving_atom": 86}, {"atoms": "Ti6–O8", "group": "OH", "length_ang": 1.808, "bond_order": 1.07, "charge": -0.72, "hydrogen_bonds_accepted": 0, "angle_from_the_leaving_atom": 100}, {"atoms": "Ti6–O9", "group": "OH₂", "length_ang": 2.189, "bond_order": 0.28, "charge": -0.7, "hydrogen_bonds_accepted": 0, "angle_from_the_leaving_atom": 164}, {"atoms": "Ti6–O13", "group": "O(P)", "length_ang": 1.945, "bond_order": 0.69, "charge": -0.93, "hydrogen_bonds_accepted": 0, "angle_from_the_leaving_atom": 98}, {"atoms": "Ti6–O14", "group": "O(P)", "length_ang": 2.068, "bond_order": 0.46, "charge": -1.0, "hydrogen_bonds_accepted": 0, "angle_from_the_leaving_atom": 99}]}, {"point": "saddle 3", "what": "Between the two ends of its descents, Ti6–O5 breaks.", "unstable_mode_per_cm": "94i", "that_mode_mostly_changes": ["O5–Ti6"], "free_energy_at_25_C_kJ_per_mol": {"ωB97M-V": 18.8, "PBE0-D3(BJ)": 16.1, "r²SCAN-D4": 11.6, "LC-ωPBE-D3(BJ)": 11.8, "ωB97M-V in C-PCM": 20.9}, "energy_without_thermal_terms_by_ωB97M-V_kJ_per_mol": -57.7, "centre": "Ti6", "centre's_charge": 1.52, "centre's_neighbours": [{"atoms": "Ti6–O5", "group": "O(Ti), which leaves", "length_ang": 2.927, "bond_order": 0.06, "charge": -0.71, "hydrogen_bonds_accepted": 1}, {"atoms": "Ti6–O7", "group": "OH", "length_ang": 1.8, "bond_order": 1.1, "charge": -0.73, "hydrogen_bonds_accepted": 0, "angle_from_the_leaving_atom": 63}, {"atoms": "Ti6–O8", "group": "OH", "length_ang": 1.784, "bond_order": 1.14, "charge": -0.7, "hydrogen_bonds_accepted": 0, "angle_from_the_leaving_atom": 168}, {"atoms": "Ti6–O9", "group": "OH₂", "length_ang": 2.051, "bond_order": 0.42, "charge": -0.7, "hydrogen_bonds_accepted": 0, "angle_from_the_leaving_atom": 81}, {"atoms": "Ti6–O13", "group": "O(P)", "length_ang": 2.021, "bond_order": 0.52, "charge": -0.97, "hydrogen_bonds_accepted": 0, "angle_from_the_leaving_atom": 79}, {"atoms": "Ti6–O14", "group": "O(P)", "length_ang": 1.999, "bond_order": 0.57, "charge": -0.95, "hydrogen_bonds_accepted": 0, "angle_from_the_leaving_atom": 82}]}, {"point": "the products' complex", "molecules": "TiH₅PO₇ + TiH₄O₄", "free_energy_at_25_C_kJ_per_mol": {"ωB97M-V": -3.7, "PBE0-D3(BJ)": -14.4, "r²SCAN-D4": -10.3, "LC-ωPBE-D3(BJ)": -10.4, "ωB97M-V in C-PCM": 11.2}, "energy_without_thermal_terms_by_ωB97M-V_kJ_per_mol": -64.2, "centre": "Ti6", "centre's_charge": 1.55, "centre's_neighbours": [{"atoms": "Ti6–O5", "group": "OH(Ti), which leaves", "length_ang": 3.819, "bond_order": 0, "charge": -0.77, "hydrogen_bonds_accepted": 1}, {"atoms": "Ti6–O7", "group": "OH", "length_ang": 1.78, "bond_order": 1.11, "charge": -0.75, "hydrogen_bonds_accepted": 0}, {"atoms": "Ti6–O8", "group": "OH", "length_ang": 1.802, "bond_order": 1.05, "charge": -0.75, "hydrogen_bonds_accepted": 0}, {"atoms": "Ti6–O9", "group": "OH", "length_ang": 1.826, "bond_order": 0.93, "charge": -0.77, "hydrogen_bonds_accepted": 1}, {"atoms": "Ti6–O10", "group": "O(P)", "length_ang": 1.87, "bond_order": 0.72, "charge": -0.91, "hydrogen_bonds_accepted": 0}]}], "barrier": {"at_25_C_kJ_per_mol": {"ωB97M-V": 58.5, "PBE0-D3(BJ)": 60.8, "r²SCAN-D4": 57.8, "LC-ωPBE-D3(BJ)": 51.3, "ωB97M-V in C-PCM": 54.1}, "range_over_the_methods_kJ_per_mol": 9.5, "that_range_as_percent_of_ωB97M-V's_barrier": 16, "by_ωB97M-V_it_runs": "from intermediate 2 to saddle 3", "its_parts_by_ωB97M-V_kJ_per_mol": {"energy_in_a_vacuum": 0.9, "the_continuum": 57.7, "zero_point_energy": -2.7, "thermal_enthalpy": -3.4, "minus_T_times_entropy": 6.0}, "the_same_rise_by_the_structures'_B3LYP-D4_kJ_per_mol": 59.5}, "rates": [{"celsius": 25, "barrier_by_ωB97M-V_kJ_per_mol": 58.5, "log10_of_the_rate_per_second_with_1_mol_per_L_of_etchant": {"ωB97M-V": 2.5, "PBE0-D3(BJ)": 2.1, "r²SCAN-D4": 2.7, "LC-ωPBE-D3(BJ)": 3.8, "ωB97M-V in C-PCM": 3.3}}, {"celsius": 80, "barrier_by_ωB97M-V_kJ_per_mol": 59.8, "log10_of_the_rate_per_second_with_1_mol_per_L_of_etchant": {"ωB97M-V": 4.0, "PBE0-D3(BJ)": 3.6, "r²SCAN-D4": 4.1, "LC-ωPBE-D3(BJ)": 5.1, "ωB97M-V in C-PCM": 4.7}}, {"celsius": 160, "barrier_by_ωB97M-V_kJ_per_mol": 61.9, "log10_of_the_rate_per_second_with_1_mol_per_L_of_etchant": {"ωB97M-V": 5.5, "PBE0-D3(BJ)": 5.1, "r²SCAN-D4": 5.6, "LC-ωPBE-D3(BJ)": 6.4, "ωB97M-V in C-PCM": 6.0}}], "another_path": {"mechanism": "binding first: the metal takes a new group, beside its waters or in place of one, and the bond breaks afterwards", "points": ["the reactants' complex", "saddle 1", "intermediate 1", {"point": "saddle 4", "what": "Between the two ends of its descents, Ti6–O5 breaks.", "unstable_mode_per_cm": "94i", "that_mode_mostly_changes": ["O5–Ti6"], "free_energy_at_25_C_kJ_per_mol": {"ωB97M-V": 21.1, "PBE0-D3(BJ)": 15.9, "r²SCAN-D4": 14.8, "LC-ωPBE-D3(BJ)": 14.6, "ωB97M-V in C-PCM": 20.5}, "energy_without_thermal_terms_by_ωB97M-V_kJ_per_mol": -45.7, "centre": "Ti6", "centre's_charge": 1.51, "centre's_neighbours": [{"atoms": "Ti6–O5", "group": "O(Ti), which leaves", "length_ang": 2.74, "bond_order": 0.1, "charge": -0.72, "hydrogen_bonds_accepted": 1}, {"atoms": "Ti6–O7", "group": "OH", "length_ang": 1.807, "bond_order": 1.05, "charge": -0.75, "hydrogen_bonds_accepted": 0, "angle_from_the_leaving_atom": 171}, {"atoms": "Ti6–O8", "group": "OH", "length_ang": 1.785, "bond_order": 1.09, "charge": -0.76, "hydrogen_bonds_accepted": 0, "angle_from_the_leaving_atom": 83}, {"atoms": "Ti6–O9", "group": "OH", "length_ang": 1.82, "bond_order": 0.98, "charge": -0.79, "hydrogen_bonds_accepted": 0, "angle_from_the_leaving_atom": 70}, {"atoms": "Ti6–O14", "group": "O(P)", "length_ang": 1.914, "bond_order": 0.62, "charge": -0.93, "hydrogen_bonds_accepted": 0, "angle_from_the_leaving_atom": 78}]}, "the products' complex"], "barrier_at_25_C_kJ_per_mol": {"ωB97M-V": 60.8, "PBE0-D3(BJ)": 60.6, "r²SCAN-D4": 60.9, "LC-ωPBE-D3(BJ)": 54.1, "ωB97M-V in C-PCM": 53.7}}, "net_reaction": {"about": "That bond's reaction with the neutral reagent, between separate molecules in the continuum with no explicit water, each at 1 mol/L but for water, which is pure. Against eight measured equilibria, ωB97M-V's net reactions are 28 kJ/mol (109%) too favourable for the four in which HF replaces a borate's OH, and 6 (47%) off on average for the rest.", "smiles": "O=P(O)(O)O + [OH][Ti]([OH])([OH])[O][Ti]([OH])([OH])[OH] >> O=P(O)(O)[O][Ti]([OH])([OH])[OH] + [OH][Ti]([OH])([OH])[OH]", "free_energy_at_25_C_kJ_per_mol": {"ωB97M-V": -0.7, "PBE0-D3(BJ)": 0.1, "r²SCAN-D4": 2.4, "LC-ωPBE-D3(BJ)": -2.8, "CCSD(T)": 10.0, "ωB97M-V in C-PCM": 4.9}, "energy_without_thermal_terms_by_ωB97M-V_kJ_per_mol": 4.1}, "other_saddles_or_held_points": {"about": "These are the structures' own B3LYP-D4 energies, with no thermal terms, above the reactants' complex. None is on the paths above.", "list": [{"between": ["the products' complex", "an intermediate with the bond whole, and a new group other than water on the metal"], "is_a_saddle": true, "energy_kJ_per_mol": 18.1, "changing_bonds_ang": ["O–Ti 3.03"]}, {"between": ["an intermediate with the bond whole, and a new group other than water on the metal", "an intermediate with the bond whole, and a new group other than water on the metal"], "is_a_saddle": true, "energy_kJ_per_mol": 20.1, "changing_bonds_ang": ["Ti–O 2.48"]}, {"between": ["the products' complex", "an intermediate with the bond whole, and a new group other than water on the metal"], "is_a_saddle": true, "energy_kJ_per_mol": 37.0, "changing_bonds_ang": ["O–Ti 3.07"]}, {"between": ["intermediate 1", "an intermediate with the bond whole, and a new group other than water on the metal"], "is_a_saddle": true, "energy_kJ_per_mol": 52.9, "changing_bonds_ang": ["O–H 2.69"]}, {"between": ["the reactants' complex", "an intermediate with the bond whole, and a new group other than water on the metal"], "is_a_saddle": true, "energy_kJ_per_mol": 62.5, "changing_bonds_ang": ["Ti–O 2.74", "O–H 1.59"]}]}, "starts_in_the_search": 10809, "series": ["M(OH)₃–OM(OH)₃, in which what changes is the element M", "Ti(OH)₃–OTi(OH)₃ with each etchant"], "structures_ang": {"the separate cluster": ["O -1.790 0.089 1.139", "Ti -1.067 1.429 0.166", "O -0.587 2.858 1.194", "O -2.197 2.038 -1.131", "O 0.405 0.627 -0.563", "Ti 1.207 -0.985 -0.468", "O 2.856 -0.917 0.282", "O 0.030 -1.947 0.574", "O 1.415 -1.752 -2.107", "H -1.312 -0.775 1.121", "H -0.229 2.789 2.094", "H -2.827 1.477 -1.610", "H 3.134 -0.312 0.989", "H 0.258 -2.747 1.076", "H 0.703 -1.872 -2.757"], "the reactants' complex": ["O 0.004 2.528 0.083", "Ti 0.201 1.700 -1.502", "O 0.588 2.929 -2.779", "O -1.423 0.826 -1.770", "O 1.477 0.421 -1.387", "Ti 2.006 -0.878 -0.229", "O 1.930 -0.265 1.452", "O 3.652 -1.477 -0.710", "O 0.705 -2.210 -0.251", "O -2.628 0.138 0.400", "P -1.731 -0.331 1.587", "O -1.276 -1.811 1.358", "O -0.596 0.588 1.905", "O -2.824 -0.428 2.723", "H -0.214 1.933 0.848", "H 1.008 2.746 -3.636", "H -1.620 0.301 -2.562", "H 1.047 0.089 1.749", "H 4.331 -1.791 -0.090", "H 0.516 -2.757 -1.031", "H -2.160 0.383 -0.475", "H -0.504 -1.971 0.710", "H -2.488 -0.665 3.605"], "saddle 1": ["O -0.112 2.551 0.105", "Ti 0.114 1.654 -1.445", "O 0.697 2.722 -2.791", "O -1.558 0.910 -1.814", "O 1.301 0.314 -1.200", "Ti 1.952 -0.808 0.073", "O 2.357 -0.023 1.669", "O 3.559 -1.362 -0.522", "O 0.918 -2.360 0.217", "O -2.698 -0.067 0.294", "P -1.665 -0.629 1.327", "O -1.462 -2.159 1.093", "O -0.370 0.113 1.325", "O -2.454 -0.622 2.696", "H -0.230 1.892 0.832", "H 0.414 3.642 -2.921", "H -1.745 0.450 -2.649", "H 1.567 0.278 2.154", "H 3.825 -1.456 -1.452", "H 1.245 -3.215 -0.106", "H -2.293 0.299 -0.568", "H -0.520 -2.357 0.734", "H -2.841 0.234 2.950"], "intermediate 1": ["O -1.649 1.200 -1.699", "Ti 0.138 1.617 -1.425", "O 0.540 3.242 -2.105", "O 1.129 0.323 -2.148", "O 0.416 1.601 0.393", "Ti 0.460 0.488 1.778", "O 2.026 -0.457 1.679", "O 0.283 1.320 3.365", "O 1.562 -1.852 -0.629", "O -2.753 -2.500 1.426", "P -1.900 -1.559 0.665", "O -1.016 -2.287 -0.416", "O -0.930 -0.735 1.567", "O -2.810 -0.533 -0.111", "H -2.293 1.877 -1.966", "H 1.132 3.413 -2.856", "H 1.364 -0.521 -1.672", "H 2.491 -0.808 2.457", "H 0.151 2.269 3.522", "H 1.918 -1.493 0.219", "H -2.344 0.122 -0.721", "H -0.024 -2.110 -0.452", "H 2.110 -2.615 -0.870"], "saddle 2": ["O 3.276 -1.478 1.801", "Ti 1.523 -1.331 1.380", "O 0.651 -0.334 2.694", "O 0.771 -2.991 1.259", "O 1.255 -0.497 -0.170", "Ti 0.029 -0.049 -1.474", "O -0.257 -1.688 -2.183", "O 1.134 0.850 -2.615", "O -1.558 0.805 -2.739", "O -1.070 1.484 2.078", "P -1.221 1.707 0.533", "O -2.583 2.512 0.411", "O -1.369 0.320 -0.147", "O -0.132 2.472 -0.134", "H 4.030 -1.137 1.292", "H 0.876 -0.393 3.637", "H 1.114 -3.771 1.725", "H -0.389 0.775 2.350", "H 1.185 1.820 -2.622", "H -1.438 0.764 -3.702", "H -0.011 -2.491 -1.694", "H -2.472 0.532 -2.559", "H -3.342 2.122 0.880"], "intermediate 2": ["O 1.254 -3.163 2.077", "Ti 0.964 -1.477 1.536", "O 2.506 -0.666 0.923", "O 0.190 -0.451 2.865", "O -0.109 -1.355 0.103", "Ti -0.556 -0.055 -1.100", "O 1.515 0.044 -1.514", "O -1.229 -1.069 -2.438", "O -0.509 1.510 -2.630", "O -1.683 1.289 2.114", "P -1.641 1.711 0.586", "O -2.353 3.002 0.425", "O -2.225 0.522 -0.284", "O -0.175 1.600 0.078", "H 2.079 -0.146 -0.717", "H 3.389 -1.062 1.011", "H 0.078 -0.765 3.777", "H -1.004 0.606 2.390", "H -1.686 -0.843 -3.264", "H -1.127 1.473 -3.377", "H 1.852 0.860 -1.919", "H -0.474 2.435 -2.337", "H 0.943 -4.001 1.696"], "saddle 3": ["O -1.222 -1.626 1.337", "Ti -0.279 -0.264 2.234", "O -1.163 1.537 2.073", "O 0.012 -0.661 4.003", "O 1.136 -0.075 1.387", "Ti 0.988 -0.495 -1.506", "O 2.533 -0.952 -0.705", "O 1.217 -0.942 -3.218", "O -0.119 -2.115 -0.907", "O -0.520 2.743 -0.076", "P -0.234 1.857 -1.242", "O -0.831 2.601 -2.515", "O -0.787 0.405 -1.152", "O 1.257 1.486 -1.512", "H -1.920 -2.155 1.753", "H -0.949 2.080 1.230", "H 0.883 -0.715 4.427", "H -2.091 1.684 2.322", "H 0.558 -0.827 -3.925", "H 0.347 -2.967 -0.877", "H 2.475 -0.747 0.256", "H -0.623 -2.008 -0.020", "H -0.666 2.155 -3.365"], "the products' complex": ["O 0.891 0.850 -2.188", "Ti -0.903 0.881 -1.761", "O -1.823 1.964 -2.857", "O -0.999 1.415 -0.027", "O -1.515 -0.841 -1.879", "Ti -0.095 -1.613 1.581", "O -0.274 -2.349 -0.029", "O 0.014 -2.857 2.881", "O -1.507 -0.481 1.829", "O 1.459 -0.574 1.617", "P 2.313 0.631 1.121", "O 2.710 0.332 -0.376", "O 3.517 0.875 1.944", "O 1.365 1.897 1.117", "H 1.256 1.186 -3.023", "H -2.330 2.763 -2.635", "H 0.476 1.769 0.672", "H -0.766 -1.893 -0.767", "H -0.052 -3.818 2.756", "H -2.000 -0.349 2.656", "H -1.359 0.816 0.679", "H 2.003 0.501 -1.076", "H -2.382 -1.102 -2.232"], "saddle 4": ["O 2.639 1.567 -2.217", "Ti 1.157 1.386 -1.164", "O 0.862 2.830 -0.025", "O -0.480 1.050 -2.261", "O 1.214 0.043 -0.155", "Ti -0.342 -0.175 2.090", "O -1.200 -0.539 3.639", "O -0.579 1.573 1.820", "O 1.351 -0.731 2.461", "O 0.250 -2.267 -0.851", "P -1.252 -1.867 -0.577", "O -2.038 -3.238 -0.560", "O -1.849 -1.014 -1.646", "O -1.309 -1.246 0.832", "H 3.370 0.933 -2.283", "H 0.894 3.757 -0.309", "H -0.657 1.416 -3.143", "H -1.920 0.003 4.001", "H -0.060 2.181 1.224", "H 1.962 -0.561 1.719", "H 0.835 -1.471 -0.647", "H -1.775 -3.867 0.135", "H -1.075 0.234 -2.081"]}, "run_times": ["search by a learned potential (OrbMol-v2) plus a model of solvation, 5 runs (14 to 23 atoms): 144 to 1,694 s each on 16 vCPUs (AMD EPYC, Intel Xeon).", "convergence of saddles, with the descents to their ends, by B3LYP-D4 in C-PCM water, in PySCF, 12 runs (23 atoms): 750 to 2,971 s each on 16 vCPUs (AMD EPYC, Intel Xeon).", "relaxation of the lowest candidates by B3LYP-D4 in C-PCM water, in PySCF, 5 runs (23 atoms): 246 to 853 s each on 16 vCPUs (AMD EPYC, Intel Xeon).", "vibrations by B3LYP-D4 in C-PCM water, in PySCF, 9 runs (23 atoms): 522 to 1,097 s each on 32 vCPUs (AMD EPYC).", "def2-TZVPD single points in PySCF, in four functionals in SMD water, and in ωB97M-V also in C-PCM and a vacuum, 11 runs (23 atoms): 547 to 1,103 s each on 8 vCPUs (AMD EPYC).", "relaxation of the lowest candidates by B3LYP-D4 in C-PCM water, in PySCF, 2 runs (14 to 15 atoms): 258 to 377 s each on 8 vCPUs (Intel Xeon).", "vibrations by B3LYP-D4 in C-PCM water, in PySCF, 2 runs (14 to 15 atoms): 218 to 313 s each on 16 vCPUs (AMD EPYC, Intel Xeon).", "search by a learned potential (OrbMol-v2) plus a model of solvation, 2 runs (8 to 9 atoms): 161 to 205 s each on 4 vCPUs (AMD EPYC, Intel Xeon).", "relaxation of the lowest candidates by B3LYP-D4 in C-PCM water, in PySCF, 2 runs (8 to 9 atoms): 66 to 163 s each on 4 vCPUs (AMD EPYC).", "vibrations by B3LYP-D4 in C-PCM water, in PySCF, 2 runs (8 to 9 atoms): 79 to 149 s each on 4 vCPUs (AMD EPYC).", "def2-TZVPD single points in PySCF, in four functionals in SMD water, and in ωB97M-V also in C-PCM and a vacuum, 4 runs (8 to 15 atoms): 177 to 500 s each on 4 vCPUs (AMD EPYC)."]}